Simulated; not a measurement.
{"formula": "Y4PS", "space_group": "C2/m", "property": "a calculation that gave no result", "of": {"calculation": "magnetocrystalline anisotropy", "settings": {"functional": "r2SCAN", "self-consistent": false}}, "method": {"name": "magnetocrystalline anisotropy, for the crystal as relaxed in r²SCAN+rVV10", "program": "dft"}, "caution": "The crystal's structure or ground state is in some doubt; see the notes after the results.", "structure": {"cell": {"a": 14.178, "b": 3.846, "c": 6.653, "beta": 118.02}, "sites": [["Y", "4i", 0.1286, 0, 0.4603], ["Y", "4i", 0.3711, 0, 0.0359], ["P", "2a", 0, 0, 0], ["S", "2d", 0, 0.5, 0.5]], "relaxed_in": "r²SCAN+rVV10", "starting_structure": "a calculated one from the Alexandria database"}, "ground_state": {"method": "r²SCAN+rVV10", "program": "dft", "energy_above_hull_meV_per_atom": 67, "magnetic_order": "antiferromagnetic"}, "notes_on_the_results": {"notes": ["The anisotropy is not settled, since the spins' response to spin–orbit coupling could not be solved.", "The remaining notes are on the crystal's structure and ground state.", "Only some starts reach its moments, and DFT often gives such a metal moments that the real one lacks, so this one's may not be real."]}, "run_times": {"this_calculation": ["r²SCAN single point with force-theorem magnetic anisotropy, stopped by an error (6 atoms, 288 k-points, spin-polarised): 94 s on 16 vCPUs (Intel Xeon)."]}}